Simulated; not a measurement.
{"formula": "ZrTiN2", "space_group": "I4_1/amd", "property": "band gap", "method": {"name": "HSE06, without phonons or spin–orbit coupling", "program": "dft", "known_error": "In our tests HSE06 closed several narrow gaps, of up to 0.3 eV, and an optical one of 0.75 eV. A zero can also be false where the real crystal has a lower symmetry."}, "notes": ["The calculation keeps the crystal's symmetry, so it could miss a gap that needs orbitals or charges to order, or atoms to pair."], "caution": "The crystal's structure or ground state is in some doubt; see the notes after the results.", "structure": {"origin_choice": 2, "cell": {"a": 4.443, "c": 8.814}, "sites": [["Zr", "4a", 0, 0.75, 0.125], ["Ti", "4b", 0, 0.25, 0.375], ["N", "8e", 0, 0.25, 0.1305]], "relaxed_in": "r²SCAN", "starting_structure": "a calculated one from the Alexandria database"}, "values": {"band_gap_eV": 0.0}, "ground_state": {"method": "r²SCAN", "program": "dft", "energy_above_hull_meV_per_atom": 76, "band_gap_eV": 0.0, "magnetic_order": "none"}, "notes_on_the_results": {"notes": ["The remaining notes are on the crystal's structure and ground state.", "Another structure of this formula, one from the Materials Project in space group R-3m, lies 15 meV per atom below the crystal."]}, "run_times": {"this_property": ["HSE06 single point with band energies (8 atoms, 6×6×6 k-mesh, bands at 7 k-points): 94 s on 16 vCPUs (AMD EPYC).", "HSE06 single point (8 atoms, 6×6×6 k-mesh): 19 s on 16 vCPUs (AMD EPYC).", "Together these used 30 vCPU-minutes."]}}